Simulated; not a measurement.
{"material": "PtGa₂ on 3C-SiC(110)", "family": "contacts to silicon carbide", "design": {"semiconductor": "3C-SiC", "face": "(110)", "contact": "PtGa2"}, "name": "PtGa₂ on 3C-SiC(110)", "semiconductor": "3C-SiC", "semiconductor_face": "(110)", "contact": "PtGa2", "contact_structure": "fluorite type", "contact_space_group": "Fm-3m", "spin": "none, so any magnetic order is left out", "terminating_element": null, "segregated_element": null, "method": "Periodic cells of alternating semiconductor and contact, each with two interfaces and its own orientation of the contact, which takes the strain. The learned potential PET-MAD chose each cell's endings and arrangement. Our DFT code then relaxed all but the semiconductor's middle in r²SCAN (PAW, 480 eV). A barrier joins r²SCAN's Fermi level to the bulk's HSE06 band edges through the electrostatic potential in that middle, with spin–orbit coupling in the valence edge. It and the interface energy are means of the cell's two interfaces. The interface energy is against the bulk semiconductor and the strained contact, whose strain energy is the learned potential's, at the chemical potentials given, which are in the middle of any range that is left free, and against the pure element for any added atoms. That with no reservoir has each cell at the potentials that favour it least, of those that the two crystals allow. A relaxation has settled once its forces are under 0.12 eV/Å and the next step promises under 0.03 eV, or once they are under 0.35 eV/Å and two steps have gained under 0.03 eV.", "check_against_measurements": {"summary": "This method failed its comparison with measurements on such contacts. Against 8 published barriers of cleanly laid or reacted contacts on bare 6H-SiC, it was 0.39 eV off (root mean square), and 0.18 eV too high on average. Seven more, on oxygen-covered 3C-SiC, were 0.71 eV too low. Over all 15, the difference between two contacts was 0.51 eV off, which is worse than the 0.41 eV of predicting none, and had the right sign in only 12 of 23 pairs that differ by 0.2 eV or more. Most compounds, and interface energies, are unchecked. The calculated gaps are 0.11 to 0.14 eV under the measured ones in Hara's thesis (Kyoto University). So these values are this method's, and aren't known to be a real contact's.", "properties": {}}, "notes": ["every interface is clean and at 0 K; the search lets the outer 3 to 4 Å of each crystal mix, which for a reactive metal can take up most or all of the contact, as that may be only 11 Å thick", "the search is short and can miss the lowest arrangement, and the barriers have no image lowering or band bending", "the k-mesh is shifted to leave out the zone's centre, so states at a band's very edge aren't sampled; a negative barrier means that the Fermi level lies in the band, and its size is rough", "VASP supplied the band edges' small steps from the k-mesh to the true extrema, and the spin–orbit shift"], "electron_barrier_eV": 0.84, "hole_barrier_eV": 1.38, "hse06_band_gap_eV": 2.22, "interface_energy_J_per_m2": 1.98, "interface_energy_with_no_reservoir_J_per_m2": 2.19, "values_are": "means over the cells", "cells_without_a_result": 0, "barrier_standard_error_eV": 0.19, "barrier_standard_error_is": "from the 0.27 eV by which such a contact's cells usually scatter", "chemical_potentials_against_the_elements_eV": {"Si": -0.36, "C": -0.36, "Pt": -0.95, "Ga": -0.47}, "cells": [{"contact_face": "(110)", "contact_strains_percent": [3.8, 3.8], "area_angstrom2": 53.6, "formula": "C52Ga28Pt16Si52", "electron_barrier_eV": 0.88, "hole_barrier_eV": 1.34, "interface_energy_J_per_m2": 1.89, "k_mesh": [4, 4, 1], "largest_force_eV_per_angstrom": 0.167, "relaxation_settled": true, "thickest_mixed_layer_angstrom": 0.0, "contact_atoms": 44, "contact_atoms_over_3.6_angstrom_from_the_semiconductors": 30, "structure_from_the_learned_potential": {"lattice_angstrom": [[6.157, 4.354, 0.0], [-6.157, 4.354, 0.0], [-6.073, -0.018, 34.602]], "species": ["Ga", "Ga", "Pt", "Ga", "Ga", "Pt", "Pt", "Pt", "Pt", "Ga", "Ga", "Ga", "Ga", "Si", "Si", "C", "Si", "C", "Si", "C", "C", "Si", "C", "C", "Si", "C", "Si", "Si", "C", "Si", "C", "Si", "C", "Si", "C", "Si", "C", "Si", "C", "Si", "C", "Si", "C", "Si", "C", "Si", "C", "Si", "C", "Si", "C", "Si", "C", "Si", "C", "Si", "C", "Si", "C", "Si", "C", "Si", "C", "Si", "C", "Si", "C", "Si", "C", "Si", "C", "Si", "C", "Si", "C", "Si", "C", "Si", "C", "Si", "C", "Si", "C", "Si", "C", "Si", "C", "Si", "C", "Si", "C", "Si", "C", "Si", "C", "Si", "Si", "C", "Si", "C", "C", "C", "Si", "Si", "C", "C", "C", "Si", "Si", "C", "C", "Si", "Si", "C", "C", "Si", "Si", "Ga", "Ga", "Ga", "Ga", "Pt", "Pt", "Pt", "Pt", "Ga", "Ga", "Pt", "Ga", "Ga", "Ga", "Ga", "Ga", "Ga", "Pt", "Pt", "Ga", "Ga", "Ga", "Ga", "Pt", "Pt", "Ga", "Ga", "Ga", "Ga", "Pt", "Pt"], "cartesian_positions_angstrom": [[-0.106, 6.087, -12.782], [-2.952, 6.121, -12.763], [-1.592, 3.781, -12.635], [3.139, 6.037, -12.587], [-0.185, 1.702, -12.509], [4.561, 3.922, -12.273], [1.624, 1.591, -10.792], [1.421, 6.013, -10.754], [-1.514, 5.755, -10.693], [0.158, 3.845, -10.364], [-3.148, 3.855, -10.33], [0.085, 8.343, -10.331], [3.46, 4.655, -9.964], [-1.541, 6.585, -8.487], [1.569, 2.238, -8.471], [-0.029, 3.178, -8.452], [-1.574, 2.127, -8.427], [3.092, 3.311, -8.431], [1.526, 6.586, -8.412], [-0.001, 7.646, -8.41], [-3.069, 3.222, -8.405], [-0.02, 4.338, -6.972], [-4.596, 5.447, -6.952], [-1.536, 5.446, -6.956], [-3.064, 4.362, -6.95], [1.522, 5.419, -6.936], [0.008, 0.027, -6.925], [3.075, 4.356, -6.906], [4.614, 5.428, -6.879], [1.535, 6.531, -5.393], [-0.001, 3.269, -5.396], [-1.534, 6.53, -5.4], [-3.083, 3.272, -5.39], [-1.542, 2.188, -5.38], [3.078, 3.26, -5.376], [1.542, 2.18, -5.395], [0.004, 7.623, -5.388], [-3.079, 4.354, -3.848], [1.539, 5.442, -3.848], [0.0, 0.0, -3.848], [-1.539, 5.442, -3.848], [0.0, 4.354, -3.848], [-1.539, 1.088, -3.848], [3.079, 4.354, -3.848], [1.539, 1.088, -3.848], [-1.539, 6.531, -2.309], [-3.079, 3.265, -2.309], [1.539, 2.177, -2.309], [0.0, 7.619, -2.309], [1.539, 6.531, -2.309], [0.0, 3.265, -2.309], [-1.539, 2.177, -2.309], [3.079, 3.265, -2.309], [-6.157, 4.354, -0.77], [-1.539, 5.442, -0.77], [3.079, 4.354, -0.77], [1.539, 1.088, -0.77], [-3.079, 4.354, -0.77], [1.539, 5.442, -0.77], [0.0, 4.354, -0.77], [-1.539, 1.088, -0.77], [1.539, 2.177, 0.77], [0.0, 7.619, 0.77], [-1.539, 2.177, 0.77], [3.079, 3.265, 0.77], [-1.539, 6.531, 0.77], [-3.079, 3.265, 0.77], [1.539, 6.531, 0.77], [0.0, 3.265, 0.77], [3.079, 4.354, 2.309], [1.539, 1.088, 2.309], [0.0, 4.354, 2.309], [-1.539, 1.088, 2.309], [-6.157, 4.354, 2.309], [-1.539, 5.442, 2.309], [-3.079, 4.354, 2.309], [1.539, 5.442, 2.309], [-1.539, 2.177, 3.848], [3.079, 3.265, 3.848], [1.539, 6.531, 3.848], [0.0, 3.265, 3.848], [1.539, 2.177, 3.848], [0.0, 7.619, 3.848], [-1.539, 6.531, 3.848], [-3.079, 3.265, 3.848], [0.002, 4.353, 5.396], [-1.539, 1.088, 5.379], [-3.08, 4.352, 5.399], [1.541, 5.442, 5.392], [3.079, 4.353, 5.39], [-4.62, 5.44, 5.389], [-0.002, -0.002, 5.387], [-1.541, 5.441, 5.394], [-1.537, 2.183, 6.918], [-0.001, 7.613, 6.916], [1.545, 2.175, 6.934], [1.536, 6.532, 6.939], [3.074, 3.269, 6.928], [-1.545, 6.528, 6.945], [0.004, 3.268, 6.932], [-3.078, 3.265, 6.941], [-1.536, 1.071, 8.418], [0.003, 0.001, 8.449], [3.07, 4.378, 8.468], [-4.599, 5.415, 8.476], [1.516, 5.444, 8.494], [-1.542, 5.442, 8.499], [-0.015, 4.359, 8.494], [-3.058, 4.334, 8.518], [-0.008, 3.215, 9.944], [3.08, 3.289, 9.952], [1.555, 2.226, 9.955], [-1.503, 2.121, 9.968], [-0.013, 7.662, 9.974], [-3.05, 3.171, 9.996], [1.509, 6.588, 10.015], [-1.536, 6.582, 10.03], [-0.389, 0.305, 11.502], [0.066, 3.838, 11.874], [2.984, 3.976, 11.878], [-3.232, 3.84, 11.907], [-1.56, 5.747, 12.232], [1.656, 1.651, 12.296], [1.443, 5.937, 12.335], [4.672, 3.911, 13.816], [3.26, 6.04, 14.045], [-0.063, 1.672, 14.127], [-1.497, 3.765, 14.171], [-0.139, 6.11, 14.309], [-2.975, 6.079, 14.318], [0.078, 8.236, 16.032], [0.15, 3.814, 16.128], [-3.148, 3.807, 16.13], [3.102, 3.886, 16.02], [1.6, 5.994, 16.054], [1.559, 1.651, 16.168], [3.187, 6.022, 18.082], [-2.876, 6.027, 18.051], [-0.118, 1.674, 18.088], [-0.028, 6.022, 18.06], [4.66, 3.85, 18.05], [-1.503, 3.848, 18.095], [0.152, 8.158, 20.01], [0.059, 3.881, 20.121], [-3.074, 3.877, 20.112], [3.005, 3.812, 20.008], [1.556, 5.991, 20.088], [1.602, 1.646, 19.974]]}, "structure_relaxed_in_r2scan": {"lattice_angstrom": [[6.157, 4.354, 0.0], [-6.157, 4.354, 0.0], [-6.077, -0.052, 34.61]], "species": ["Ga", "Ga", "Pt", "Ga", "Ga", "Pt", "Pt", "Pt", "Pt", "Ga", "Ga", "Ga", "Ga", "Si", "Si", "C", "Si", "C", "Si", "C", "C", "Si", "C", "C", "Si", "C", "Si", "Si", "C", "Si", "C", "Si", "C", "Si", "C", "Si", "C", "Si", "C", "Si", "C", "Si", "C", "Si", "C", "Si", "C", "Si", "C", "Si", "C", "Si", "C", "Si", "C", "Si", "C", "Si", "C", "Si", "C", "Si", "C", "Si", "C", "Si", "C", "Si", "C", "Si", "C", "Si", "C", "Si", "C", "Si", "C", "Si", "C", "Si", "C", "Si", "C", "Si", "C", "Si", "C", "Si", "C", "Si", "C", "Si", "C", "Si", "C", "Si", "Si", "C", "Si", "C", "C", "C", "Si", "Si", "C", "C", "C", "Si", "Si", "C", "C", "Si", "Si", "C", "C", "Si", "Si", "Ga", "Ga", "Ga", "Ga", "Pt", "Pt", "Pt", "Pt", "Ga", "Ga", "Pt", "Ga", "Ga", "Ga", "Ga", "Ga", "Ga", "Pt", "Pt", "Ga", "Ga", "Ga", "Ga", "Pt", "Pt", "Ga", "Ga", "Ga", "Ga", "Pt", "Pt"], "cartesian_positions_angstrom": [[-0.161, 6.108, -12.777], [-2.956, 6.159, -12.735], [-1.587, 3.852, -12.651], [3.202, 6.094, -12.528], [-0.194, 1.767, -12.5], [4.59, 3.95, -12.332], [1.594, 1.57, -10.781], [1.438, 6.002, -10.773], [-1.517, 5.843, -10.67], [0.099, 3.889, -10.341], [-3.126, 3.928, -10.287], [0.02, 8.369, -10.28], [3.486, 4.676, -9.946], [-1.545, 6.587, -8.454], [1.568, 2.242, -8.47], [-0.032, 3.172, -8.464], [-1.575, 2.105, -8.439], [3.088, 3.31, -8.43], [1.53, 6.584, -8.425], [0.002, 7.632, -8.392], [-3.066, 3.217, -8.415], [-0.022, 4.333, -6.965], [-4.591, 5.452, -6.953], [-1.539, 5.438, -6.948], [-3.067, 4.355, -6.942], [1.516, 5.421, -6.944], [0.016, 0.03, -6.911], [3.073, 4.362, -6.903], [4.619, 5.423, -6.874], [1.535, 6.535, -5.393], [-0.002, 3.269, -5.395], [-1.536, 6.532, -5.395], [-3.08, 3.27, -5.388], [-1.54, 2.186, -5.378], [3.079, 3.267, -5.379], [1.543, 2.187, -5.393], [0.004, 7.624, -5.384], [-3.079, 4.354, -3.848], [1.539, 5.442, -3.848], [0.0, 0.0, -3.848], [-1.539, 5.442, -3.848], [0.0, 4.354, -3.848], [-1.539, 1.088, -3.848], [3.079, 4.354, -3.848], [1.539, 1.088, -3.848], [-1.539, 6.531, -2.309], [-3.079, 3.265, -2.309], [1.539, 2.177, -2.309], [0.0, 7.619, -2.309], [1.539, 6.531, -2.309], [0.0, 3.265, -2.309], [-1.539, 2.177, -2.309], [3.079, 3.265, -2.309], [-6.157, 4.354, -0.77], [-1.539, 5.442, -0.77], [3.079, 4.354, -0.77], [1.539, 1.088, -0.77], [-3.079, 4.354, -0.77], [1.539, 5.442, -0.77], [0.0, 4.354, -0.77], [-1.539, 1.088, -0.77], [1.539, 2.177, 0.77], [0.0, 7.619, 0.77], [-1.539, 2.177, 0.77], [3.079, 3.265, 0.77], [-1.539, 6.531, 0.77], [-3.079, 3.265, 0.77], [1.539, 6.531, 0.77], [0.0, 3.265, 0.77], [3.079, 4.354, 2.309], [1.539, 1.088, 2.309], [0.0, 4.354, 2.309], [-1.539, 1.088, 2.309], [-6.157, 4.354, 2.309], [-1.539, 5.442, 2.309], [-3.079, 4.354, 2.309], [1.539, 5.442, 2.309], [-1.539, 2.177, 3.848], [3.079, 3.265, 3.848], [1.539, 6.531, 3.848], [0.0, 3.265, 3.848], [1.539, 2.177, 3.848], [0.0, 7.619, 3.848], [-1.539, 6.531, 3.848], [-3.079, 3.265, 3.848], [0.003, 4.349, 5.396], [-1.546, 1.09, 5.38], [-3.076, 4.349, 5.397], [1.538, 5.444, 5.396], [3.075, 4.353, 5.385], [-4.612, 5.439, 5.395], [-0.003, 0.008, 5.376], [-1.538, 5.44, 5.393], [-1.541, 2.189, 6.912], [-0.001, 7.624, 6.905], [1.548, 2.184, 6.933], [1.532, 6.543, 6.935], [3.078, 3.274, 6.925], [-1.541, 6.536, 6.932], [0.004, 3.267, 6.94], [-3.081, 3.269, 6.945], [-1.538, 1.076, 8.409], [0.0, 0.005, 8.434], [3.066, 4.39, 8.449], [-4.607, 5.425, 8.486], [1.515, 5.456, 8.495], [-1.544, 5.446, 8.487], [-0.014, 4.366, 8.484], [-3.061, 4.344, 8.508], [-0.016, 3.218, 9.949], [3.079, 3.286, 9.931], [1.55, 2.238, 9.964], [-1.51, 2.11, 9.975], [-0.01, 7.671, 9.969], [-3.053, 3.177, 10.004], [1.506, 6.598, 10.011], [-1.534, 6.591, 9.993], [-0.413, 0.326, 11.484], [0.041, 3.925, 11.826], [3.054, 4.014, 11.821], [-3.179, 3.885, 11.885], [-1.565, 5.843, 12.206], [1.639, 1.649, 12.311], [1.478, 5.921, 12.32], [4.644, 3.93, 13.872], [3.268, 6.095, 14.04], [-0.128, 1.72, 14.064], [-1.501, 3.829, 14.178], [-0.13, 6.129, 14.276], [-2.918, 6.079, 14.318], [0.096, 8.27, 16.013], [0.141, 3.873, 16.137], [-3.155, 3.872, 16.154], [3.043, 3.919, 16.032], [1.606, 6.051, 16.011], [1.518, 1.704, 16.043], [3.159, 6.074, 18.084], [-2.982, 6.062, 18.054], [-0.022, 1.71, 18.092], [-0.007, 6.073, 18.062], [4.648, 3.898, 18.021], [-1.496, 3.897, 18.126], [0.15, 8.206, 19.99], [0.11, 3.896, 20.116], [-3.098, 3.894, 20.137], [3.008, 3.852, 20.004], [1.547, 6.029, 20.136], [1.635, 1.679, 20.102]]}}, {"contact_face": "(100)", "contact_strains_percent": [3.8, -2.2], "area_angstrom2": 53.6, "formula": "C56Ga28Pt13Si56", "electron_barrier_eV": 0.79, "hole_barrier_eV": 1.43, "interface_energy_J_per_m2": 2.07, "k_mesh": [6, 4, 1], "largest_force_eV_per_angstrom": 0.065, "relaxation_settled": true, "thickest_mixed_layer_angstrom": 0.0, "contact_atoms": 41, "contact_atoms_over_3.6_angstrom_from_the_semiconductors": 26, "structure_from_the_learned_potential": {"lattice_angstrom": [[-6.157, 0.0, 0.0], [-3.079, -8.707, 0.0], [0.532, -0.408, 34.752]], "species": ["Ga", "Ga", "Ga", "Ga", "Ga", "Ga", "Pt", "Pt", "Pt", "Pt", "Ga", "Ga", "Ga", "Ga", "Ga", "Si", "Si", "C", "Si", "C", "Si", "C", "C", "C", "C", "C", "Si", "Si", "Si", "Si", "C", "Si", "Si", "Si", "C", "C", "C", "C", "Si", "C", "C", "C", "Si", "Si", "C", "Si", "Si", "Si", "C", "Si", "C", "Si", "C", "Si", "C", "Si", "C", "Si", "C", "Si", "C", "Si", "C", "Si", "C", "Si", "C", "Si", "C", "Si", "C", "Si", "C", "Si", "C", "Si", "C", "Si", "C", "Si", "C", "Si", "C", "Si", "C", "Si", "C", "Si", "C", "Si", "C", "Si", "C", "Si", "C", "Si", "C", "Si", "C", "Si", "C", "Si", "C", "Si", "C", "Si", "C", "Si", "C", "Si", "C", "C", "Si", "Si", "Si", "C", "C", "Si", "C", "C", "C", "Si", "Si", "Si", "C", "C", "Si", "Ga", "Ga", "Ga", "Ga", "Ga", "Pt", "Pt", "Pt", "Ga", "Ga", "Ga", "Ga", "Ga", "Ga", "Pt", "Pt", "Pt", "Ga", "Ga", "Ga", "Ga", "Ga", "Ga", "Pt", "Pt", "Pt"], "cartesian_positions_angstrom": [[-5.255, -1.308, -16.105], [-2.861, -7.196, -16.142], [-3.055, -3.454, -16.087], [-5.72, -4.007, -16.134], [-5.777, -6.66, -16.077], [-2.064, -0.58, -15.921], [-7.692, -5.278, -15.14], [-4.636, -2.721, -14.022], [-4.415, -7.414, -14.006], [-1.666, -2.582, -13.981], [-7.847, -7.28, -13.67], [-6.164, -0.723, -13.407], [-3.091, -0.478, -13.35], [-3.188, -4.61, -13.299], [-6.239, -4.443, -13.237], [-4.602, -6.549, -11.655], [-1.555, -2.123, -11.541], [-6.144, -5.46, -11.533], [-4.616, -2.15, -11.53], [-3.088, -5.451, -11.498], [-7.697, -6.469, -11.444], [-3.094, -1.104, -11.448], [-6.151, -1.128, -11.446], [-4.62, -7.615, -10.055], [-1.541, -3.286, -10.042], [-4.617, -3.284, -10.023], [-6.151, -4.358, -10.026], [-3.083, -4.355, -10.013], [-3.082, -8.693, -10.009], [-6.156, -8.691, -9.997], [-7.697, -7.617, -9.98], [-4.617, -6.528, -8.494], [-1.537, -2.177, -8.484], [-4.62, -2.173, -8.478], [-6.156, -5.44, -8.474], [-6.159, -1.083, -8.466], [-3.08, -5.439, -8.464], [-3.077, -1.087, -8.463], [-7.698, -6.522, -8.45], [-4.618, -7.617, -6.942], [-1.539, -3.266, -6.939], [-4.618, -3.263, -6.935], [-6.156, -4.352, -6.934], [-3.08, -4.352, -6.93], [-7.696, -7.619, -6.92], [-3.08, -8.707, -6.928], [-6.156, -8.709, -6.926], [-7.696, -6.529, -5.385], [-6.158, -1.088, -5.387], [-4.618, -6.53, -5.394], [-3.078, -1.089, -5.386], [-4.618, -2.176, -5.391], [-6.157, -5.44, -5.391], [-1.539, -2.178, -5.392], [-3.079, -5.441, -5.388], [-6.157, -4.354, -3.848], [-7.696, -7.619, -3.848], [-3.079, -4.354, -3.848], [-4.618, -7.619, -3.848], [-3.079, 0.0, -3.848], [-4.618, -3.265, -3.848], [0.0, 0.0, -3.848], [-1.539, -3.265, -3.848], [-4.618, -2.177, -2.309], [-6.157, -5.442, -2.309], [-1.539, -2.177, -2.309], [-3.079, -5.442, -2.309], [-4.618, -6.531, -2.309], [-3.079, -1.088, -2.309], [-7.696, -6.531, -2.309], [-6.157, -1.088, -2.309], [-3.079, 0.0, -0.77], [-4.618, -3.265, -0.77], [0.0, 0.0, -0.77], [-1.539, -3.265, -0.77], [-3.079, -4.354, -0.77], [-4.618, -7.619, -0.77], [-6.157, -4.354, -0.77], [-7.696, -7.619, -0.77], [-4.618, -6.531, 0.77], [-3.079, -1.088, 0.77], [-7.696, -6.531, 0.77], [-6.157, -1.088, 0.77], [-1.539, -2.177, 0.77], [-3.079, -5.442, 0.77], [-4.618, -2.177, 0.77], [-6.157, -5.442, 0.77], [-3.079, -4.354, 2.309], [-4.618, -7.619, 2.309], [-6.157, -4.354, 2.309], [-7.696, -7.619, 2.309], [0.0, 0.0, 2.309], [-1.539, -3.265, 2.309], [-3.079, 0.0, 2.309], [-4.618, -3.265, 2.309], [-1.539, -2.177, 3.848], [-3.079, -5.442, 3.848], [-4.618, -2.177, 3.848], [-6.157, -5.442, 3.848], [-7.696, -6.531, 3.848], [-6.157, -1.088, 3.848], [-4.618, -6.531, 3.848], [-3.079, -1.088, 3.848], [0.001, 0.005, 5.379], [-1.546, -3.277, 5.382], [-3.076, 0.007, 5.395], [-4.617, -3.274, 5.388], [-6.161, -4.352, 5.378], [-7.698, -7.608, 5.391], [-3.08, -4.36, 5.416], [-4.612, -7.605, 5.385], [-6.164, -1.13, 6.877], [-4.606, -6.503, 6.928], [-1.542, -2.2, 6.925], [-4.607, -2.186, 6.928], [-6.162, -5.442, 6.93], [-3.073, -1.117, 6.934], [-7.72, -6.521, 6.95], [-3.074, -5.412, 7.011], [-7.753, -7.716, 8.364], [-4.649, -7.641, 8.365], [-6.121, -4.255, 8.364], [-0.065, -0.041, 8.388], [-6.174, -8.682, 8.432], [-4.579, -3.246, 8.478], [-1.51, -3.223, 8.505], [-3.049, -4.325, 8.65], [-1.144, -1.767, 9.986], [-4.57, -2.129, 10.154], [-4.838, -6.767, 10.153], [-7.714, -7.218, 10.273], [-6.763, -4.739, 10.642], [-3.037, -0.323, 10.913], [-3.001, -5.398, 10.99], [-6.088, -2.808, 12.039], [-4.64, -4.693, 12.815], [-1.897, -1.497, 12.908], [-4.644, -0.936, 12.85], [-5.274, -7.475, 12.856], [-1.876, -4.169, 13.011], [-8.403, -6.916, 12.957], [-6.493, -5.801, 14.294], [-3.649, -2.83, 14.321], [-3.466, -8.674, 14.281], [-1.988, -1.419, 15.744], [-8.045, -7.236, 15.799], [-5.107, -4.3, 15.82], [-1.94, -4.319, 15.763], [-5.143, -1.431, 15.825], [-5.006, -7.263, 15.825], [-3.444, -5.768, 17.244], [-6.721, -2.815, 17.376], [-6.57, -8.754, 17.285]]}, "structure_relaxed_in_r2scan": {"lattice_angstrom": [[-6.157, 0.0, 0.0], [-3.079, -8.707, 0.0], [0.769, -0.52, 34.714]], "species": ["Ga", "Ga", "Ga", "Ga", "Ga", "Ga", "Pt", "Pt", "Pt", "Pt", "Ga", "Ga", "Ga", "Ga", "Ga", "Si", "Si", "C", "Si", "C", "Si", "C", "C", "C", "C", "C", "Si", "Si", "Si", "Si", "C", "Si", "Si", "Si", "C", "C", "C", "C", "Si", "C", "C", "C", "Si", "Si", "C", "Si", "Si", "Si", "C", "Si", "C", "Si", "C", "Si", "C", "Si", "C", "Si", "C", "Si", "C", "Si", "C", "Si", "C", "Si", "C", "Si", "C", "Si", "C", "Si", "C", "Si", "C", "Si", "C", "Si", "C", "Si", "C", "Si", "C", "Si", "C", "Si", "C", "Si", "C", "Si", "C", "Si", "C", "Si", "C", "Si", "C", "Si", "C", "Si", "C", "Si", "C", "Si", "C", "Si", "C", "Si", "C", "Si", "C", "C", "Si", "Si", "Si", "C", "C", "Si", "C", "C", "C", "Si", "Si", "Si", "C", "C", "Si", "Ga", "Ga", "Ga", "Ga", "Ga", "Pt", "Pt", "Pt", "Ga", "Ga", "Ga", "Ga", "Ga", "Ga", "Pt", "Pt", "Pt", "Ga", "Ga", "Ga", "Ga", "Ga", "Ga", "Pt", "Pt", "Pt"], "cartesian_positions_angstrom": [[-5.481, -1.189, -15.99], [-2.982, -7.16, -16.128], [-3.128, -3.531, -16.065], [-5.75, -3.942, -16.144], [-5.782, -6.73, -16.029], [-2.333, -0.668, -15.9], [-7.669, -5.286, -15.163], [-4.612, -2.699, -14.026], [-4.402, -7.356, -13.935], [-1.617, -2.623, -13.989], [-7.859, -7.279, -13.702], [-6.194, -0.722, -13.38], [-3.023, -0.454, -13.325], [-3.181, -4.612, -13.304], [-6.174, -4.472, -13.245], [-4.591, -6.535, -11.628], [-1.542, -2.137, -11.543], [-6.132, -5.463, -11.526], [-4.607, -2.148, -11.538], [-3.069, -5.45, -11.504], [-7.681, -6.474, -11.451], [-3.08, -1.11, -11.451], [-6.141, -1.133, -11.438], [-4.61, -7.618, -10.05], [-1.529, -3.29, -10.037], [-4.605, -3.286, -10.026], [-6.14, -4.36, -10.015], [-3.071, -4.355, -10.006], [-3.072, -8.698, -10.001], [-6.147, -8.696, -9.994], [-7.687, -7.622, -9.981], [-4.61, -6.529, -8.491], [-1.531, -2.176, -8.484], [-4.611, -2.172, -8.482], [-6.149, -5.443, -8.469], [-6.151, -1.086, -8.462], [-3.072, -5.443, -8.464], [-3.07, -1.088, -8.462], [-7.69, -6.525, -8.452], [-4.613, -7.618, -6.941], [-1.534, -3.267, -6.939], [-4.613, -3.263, -6.937], [-6.15, -4.354, -6.932], [-3.076, -4.354, -6.93], [-7.691, -7.621, -6.922], [-3.075, -8.71, -6.926], [-6.15, -8.711, -6.926], [-7.694, -6.531, -5.387], [-6.156, -1.089, -5.386], [-4.615, -6.531, -5.394], [-3.075, -1.089, -5.386], [-4.615, -2.177, -5.391], [-6.154, -5.441, -5.389], [-1.537, -2.179, -5.393], [-3.076, -5.441, -5.388], [-6.157, -4.354, -3.848], [-7.696, -7.619, -3.848], [-3.079, -4.354, -3.848], [-4.618, -7.619, -3.848], [-3.079, 0.0, -3.848], [-4.618, -3.265, -3.848], [0.0, 0.0, -3.848], [-1.539, -3.265, -3.848], [-4.618, -2.177, -2.309], [-6.157, -5.442, -2.309], [-1.539, -2.177, -2.309], [-3.079, -5.442, -2.309], [-4.618, -6.531, -2.309], [-3.079, -1.088, -2.309], [-7.696, -6.531, -2.309], [-6.157, -1.088, -2.309], [-3.079, 0.0, -0.77], [-4.618, -3.265, -0.77], [0.0, 0.0, -0.77], [-1.539, -3.265, -0.77], [-3.079, -4.354, -0.77], [-4.618, -7.619, -0.77], [-6.157, -4.354, -0.77], [-7.696, -7.619, -0.77], [-4.618, -6.531, 0.77], [-3.079, -1.088, 0.77], [-7.696, -6.531, 0.77], [-6.157, -1.088, 0.77], [-1.539, -2.177, 0.77], [-3.079, -5.442, 0.77], [-4.618, -2.177, 0.77], [-6.157, -5.442, 0.77], [-3.079, -4.354, 2.309], [-4.618, -7.619, 2.309], [-6.157, -4.354, 2.309], [-7.696, -7.619, 2.309], [0.0, 0.0, 2.309], [-1.539, -3.265, 2.309], [-3.079, 0.0, 2.309], [-4.618, -3.265, 2.309], [-1.539, -2.177, 3.848], [-3.079, -5.442, 3.848], [-4.618, -2.177, 3.848], [-6.157, -5.442, 3.848], [-7.696, -6.531, 3.848], [-6.157, -1.088, 3.848], [-4.618, -6.531, 3.848], [-3.079, -1.088, 3.848], [-0.004, 0.007, 5.376], [-1.552, -3.274, 5.38], [-3.081, 0.012, 5.397], [-4.625, -3.272, 5.39], [-6.169, -4.35, 5.377], [-7.703, -7.605, 5.392], [-3.086, -4.356, 5.414], [-4.618, -7.602, 5.384], [-6.178, -1.12, 6.871], [-4.618, -6.496, 6.922], [-1.554, -2.19, 6.912], [-4.62, -2.177, 6.923], [-6.176, -5.436, 6.935], [-3.086, -1.107, 6.938], [-7.736, -6.519, 6.949], [-3.086, -5.404, 7.009], [-7.774, -7.706, 8.381], [-4.668, -7.625, 8.367], [-6.144, -4.237, 8.363], [-0.09, -0.036, 8.394], [-6.192, -8.674, 8.449], [-4.6, -3.231, 8.481], [-1.531, -3.205, 8.499], [-3.066, -4.31, 8.643], [-1.169, -1.744, 9.979], [-4.586, -2.148, 10.178], [-4.842, -6.775, 10.162], [-7.755, -7.197, 10.28], [-6.754, -4.733, 10.644], [-3.064, -0.321, 10.922], [-3.036, -5.328, 10.975], [-6.173, -2.79, 12.04], [-4.661, -4.64, 12.842], [-1.941, -1.471, 12.911], [-4.585, -1.061, 12.879], [-5.139, -7.458, 12.813], [-1.871, -4.277, 13.037], [-8.328, -7.016, 12.87], [-6.47, -5.887, 14.283], [-3.512, -2.868, 14.411], [-3.4, -8.763, 14.239], [-1.84, -1.482, 15.791], [-7.969, -7.367, 15.756], [-5.012, -4.398, 15.78], [-1.855, -4.412, 15.757], [-5.075, -1.49, 15.814], [-4.945, -7.352, 15.741], [-3.356, -5.917, 17.188], [-6.597, -2.947, 17.366], [-6.461, -8.836, 17.29]]}}], "notes_on_the_results": {"notes": ["the search could add or remove atoms at the chemical potentials given, as if from a reservoir, and the interface energy includes what that gained; had the two crystals been their only source, with pure elements left over, the same cells would give 2.19 J/m², or less if those elements reacted in turn"]}, "run_times": ["structure search with the learned potential PET-MAD, 2 runs (148 to 153 atoms): 556 to 723 s each on 16 vCPUs (AMD EPYC, Intel Xeon).", "r²SCAN relaxation in our DFT code, 2 runs (148 to 153 atoms): 94 to 147 s each on 16 vCPUs (AMD EPYC).", "r²SCAN single point in our DFT code (148 atoms): 213 s on 16 vCPUs (AMD EPYC).", "r²SCAN single point in our DFT code (153 atoms): 275 s on 16 vCPUs (Intel Xeon)."]}